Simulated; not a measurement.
{"formula": "ThSc4Mg3", "space_group": "P4/mmm", "property": "electric field gradients and quadrupole couplings", "method": {"name": "r²SCAN", "program": "dft", "known_error": "In our tests on 74 crystals, none a known magnet or with a U, 83 quadrupole couplings lay typically 10% from the measured ones, but small ones can be far off, and in four salts with nearly degenerate d orbitals Fe's Mössbauer splittings were mostly 1.6 to 3 times too large."}, "notes": ["The gradients are for atoms at rest. Vzz is the tensor's principal value of largest size. A coupling is the size of eQVzz/h, for the isotope's tabulated quadrupole moment Q (Stone, IAEA, INDC(NDS)-0833, 2021). A site's number counts its element's sites in the structure's order.", "Spin–orbit coupling is left out, which can move the gradients at and beside Th. In our tests it moved some heavy elements' by next to nothing, and Bi's in Bi₂Se₃ by over half.", "We haven't compared a gradient at Th with measurement, so the known error doesn't cover it.", "The gradients are those of the magnetic state, whose order, uneven filling of the orbitals or slight distortion can give a site a gradient or an asymmetry that the structure's symmetry forbids. Where it makes a site's atoms differ, the largest is given. An NQR line leaves out the hyperfine field of that order, which would split it."], "caution": "Some of these results are doubtful; see the notes after them.", "structure": {"cell": {"a": 3.55, "c": 15.569}, "sites": [["Th", "1a", 0, 0, 0], ["Sc", "2h", 0.5, 0.5, 0.1434], ["Sc", "2h", 0.5, 0.5, 0.3832], ["Mg", "1b", 0, 0, 0.5], ["Mg", "2g", 0, 0, 0.2631]], "relaxed_in": "r²SCAN", "starting_structure": "a calculated one from the Alexandria database"}, "values": {"sites": {"Th": {"Vzz_1e21_V_per_m2": -24.5, "asymmetry": 0.0, "isotope": "229Th", "quadrupole_coupling_size_MHz": 1846, "highest_NQR_line_MHz": 554}, "Sc1": {"Vzz_1e21_V_per_m2": 1.38, "asymmetry": 0.0, "Vzz_axis": "along c", "isotope": "45Sc", "quadrupole_coupling_size_MHz": 7.36, "highest_NQR_line_MHz": 1.58}, "Sc2": {"Vzz_1e21_V_per_m2": 0.06, "asymmetry": 0.0, "Vzz_axis": "along c", "isotope": "45Sc", "quadrupole_coupling_size_MHz": 0.305, "highest_NQR_line_MHz": 0.065}, "Mg1": {"Vzz_1e21_V_per_m2": 0.07, "asymmetry": 0.0, "isotope": "25Mg", "quadrupole_coupling_size_MHz": 0.357, "highest_NQR_line_MHz": 0.107}, "Mg2": {"Vzz_1e21_V_per_m2": -0.08, "asymmetry": 0.0, "isotope": "25Mg", "quadrupole_coupling_size_MHz": 0.393, "highest_NQR_line_MHz": 0.118}}}, "ground_state": {"method": "r²SCAN", "program": "dft", "energy_above_hull_meV_per_atom": 2, "magnetic_order": "ferromagnetic", "kind_of_order_is_decided_in_this_method": false}, "notes_on_the_results": {"notes": ["At Sc2, a coarser mesh of k-points changes the gradient by 12%.", "At Th, Mg1 and Mg2, a coarser mesh of k-points may change the gradient by up to a quarter, or by 0.04 × 10²¹ V/m² where it is small.", "The remaining notes are on the crystal's structure and ground state.", "The magnetic order is undecided, since the lowest states are too close to rank with confidence. DFT often gives a metal weak moments that the real one lacks, so this one's may not be real."]}, "run_times": {"this_property": ["r²SCAN single point with electric field gradients, 2 runs (8 atoms, spin-polarised): 38 s (972 k-points) and 64 s (2,048 k-points) on 16 vCPUs (Intel Xeon)."]}}